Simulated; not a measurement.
{"formula": "RbK2ZrF7", "space_group": "Cm", "property": "effective masses", "method": {"name": "r²SCAN without spin–orbit coupling or phonons, as the bare bands' conductivity masses, averaged over each edge's carriers at 300 K", "program": "The DFT code and BoltzTraP2 26.3.1", "known_error": "We have no test on bands as narrow as its holes', whose masses depend strongly on the functional, and whose real carriers often hop as small polarons, while in our tests the electrons' masses of 12 semiconductors were 8% off HSE06's."}, "notes": ["A carrier's mass is the harmonic mean over directions.", "The distance to the next band is the least at one k-point, among the states within 0.1 eV of the edge.", "A density-of-states mass gives the effective density of states at 300 K, and can lie under the conductivity mass where a band isn't parabolic.", "Values are capped at 50 mₑ. A heavier mass is only rough, and the interpolation's noise can make it far too light.", "Coordinates of k are in the reciprocal axes of the conventional cell.", "The remaining notes are on the crystal's structure and ground state.", "The gap of a halide in r²SCAN is typically 25 to 35% too narrow, by our tests."], "caution": "The crystal's structure or ground state is in some doubt; see the notes after the results.", "values": {"electron_mass_mₑ": 0.86, "electron_masses_by_direction_mₑ": {"along c": 0.8, "along b": 0.85, "normal to the bc plane": 0.94}, "electron_density_of_states_mass_mₑ": 0.77, "effective_density_of_conduction_states_at_300_K_per_cm3": 1.7e+19, "conduction_bottom_at": "Γ", "distance_to_the_next_conduction_band_eV": 0.12, "hole_mass_mₑ": 30, "hole_masses_by_direction_mₑ": {"along b": 20, "at 2° from a": 27, "at 2° from the normal to the ab plane": "over 50"}, "hole_density_of_states_mass_mₑ": 21, "effective_density_of_valence_states_at_300_K_per_cm3": 2.5e+21, "valence_top_at": "zone-boundary point k = (0, 0, 0.5)", "distance_to_the_next_valence_band_eV": 0.0}, "structure": {"cell": {"a": 8.653, "b": 8.354, "c": 6.807, "beta": 125.13}, "sites": [["Rb", "2a", 0, 0, 0], ["K", "4b", 0.0047, 0.2642, 0.4988], ["Zr", "2a", 0.4521, 0, 0.9573], ["F", "2a", 0.1555, 0, 0.7406], ["F", "2a", 0.377, 0, 0.1969], ["F", "2a", 0.6241, 0, 0.8362], ["F", "4b", 0.1395, 0.3333, 0.2085], ["F", "4b", 0.3701, 0.2089, 0.7563]], "relaxed_in": "r²SCAN", "starting_structure": "a calculated one from the Open Quantum Materials Database"}, "ground_state": {"method": "r²SCAN", "program": "dft", "energy_above_hull_meV_per_atom": 5, "magnetic_order": "none"}, "notes_on_the_results": {"notes": ["Holes, whose edge lies at the zone-boundary point k = (0, 0, 0.5): 20.1 mₑ along b, 26.6 at 2° from a and 90 at 2° from the normal to the ab plane, with a harmonic mean of 30.5. Their density-of-states mass, with all bands and valleys, is 21.3 mₑ. At the edge's own wavevector, the next band lies 0.11 eV lower. Among the states within 0.1 eV of the edge, that vertical distance falls to zero.", "The remaining notes are on the crystal's structure and ground state.", "The crystal's relaxation moved far from the starting structure."]}, "run_times": {"this_property": ["r²SCAN single point with band energies (11 atoms, 48 k-points, bands at 88 k-points): 23 s on 4 vCPUs (Intel Xeon).", "r²SCAN single point with band energies, 4 runs (11 atoms, 48 k-points): from 12 s (bands at 110 k-points) to 27 s (bands at 320 k-points) on 16 vCPUs (Intel Xeon), summing to 75 s.", "BoltzTraP2, band interpolation and Boltzmann transport (11 atoms, 9 bands, 339 irreducible k-points): 9 s on 4 vCPUs (AMD EPYC).", "Together these used 22 vCPU-minutes."]}}